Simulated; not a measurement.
{"title": "On ScF₃(100) at its sixfold site, one Sc atom takes 2 I in exchange for the surface's halide", "sort": "ligand exchange", "process": "A model of a step in thermal atomic layer etching. Materials and reagents are varied systematically, so this pair needn't be a known or workable etch.", "surface": "ScF₃(100) at its sixfold site. The reacting atom is one of the top Sc atoms, chosen for its bonds to F. It starts with 6 F as neighbours, of which 1 F is terminal.", "notation": "Each energy is that of its equation's right side less the left, so it's negative where energy is released. What isn't in square brackets is a gas.", "series": [{"series": "On fluorides and fluorinated surfaces, a metal atom takes 2 I in exchange for the surface's halide", "what_changes": "the surface", "here": "ScF₃(100) at its sixfold site"}, {"series": "On ScF₃(100) at its sixfold site, one Sc atom takes 2 of an anionic ligand in exchange for the surface's halide", "what_changes": "the ligand", "here": "I"}, {"series": "On ScF₃(100) at its sixfold site, one Sc atom takes one I after another", "what_changes": "their number", "here": 2}], "method": {"slab": "The slab was cut from the crystal, at r²SCAN+rVV10's lattice, as a stoichiometric and nonpolar one whose ending the learned potential PET-MAD chose. Both its sides were relaxed in r²SCAN+rVV10 before its lowest atoms were held. For this record DFT relaxed all but the 35 held atoms of the slab's 120 (Sc₃₀F₉₀), in a periodic cell of 12.72 by 12.72 Å at 90° (1.62 nm²) that is 32.5 Å high.", "dft": "Plane-wave PAW DFT in our DFT code, with a cutoff of 570 eV (around which the plane waves fade out), the Γ point alone, Gaussian smearing of 0.02 eV and a dipole correction. Each gas is one molecule in a box, at the same cutoff. Structures were converged on r²SCAN+rVV10's own forces, to 0.03 eV/Å unless a doubt says otherwise, by our optimiser, in which a learned potential only chooses the next point. Each energy is then a single point with a search for lower electronic states, magnetic ones included. The values in HSE06-D3(BJ), rev-vdW-DF2, RPBE and ωB97M-V are such single points on r²SCAN+rVV10's structures, and not those methods' own minima or saddles. RPBE has no dispersion term, so can put a state that dispersion binds, as it does a large adsorbed molecule, far too high.", "search": "Each changed surface was searched with the potential PET-MAD-S 1.6, learned from r²SCAN without spin, with D3(BJ) added, in 144 to 672 relaxations from random starts, short hot dynamics, ligands placed anew and hops of anions. Only forms in which every ligand is whole and bonded to the reacting atom, and no other metal atom has moved by over 1.6 Å, were counted. Those counts include a deeper search, from new starts and with more moves of anions, for the surface with 2 I on its Sc atom and 2 F fewer and the surface without its Sc atom and 3 F. The vacancy was also searched without the limit on moves, which gained 0.1 eV at most. Molecules' shapes and spins were searched with the learned potential OrbMol-v2. DFT relaxed the lowest one or few of each, and its own lowest is given. A lower form may exist.", "crystal": "The bulk crystal is ScF₃ in the space group Pm-3m, relaxed in r²SCAN+rVV10, with a 5×5×5 mesh of k-points."}, "known_errors": ["This sort missed our check against the temperatures at which chlorosilanes and TiCl₄ begin to etch fluoride powders, which tests only an order. Over 17 cases, the energy of an atom's whole removal from one flat face in r²SCAN+rVV10 put 28 of 38 like pairs (74%) in the measured order, where the mark was 75% and chance gives 50%. Those cases rest on seven slabs, and no other ligand or sort of surface was tested.", "A search with twice the effort and another seed led DFT to a form of one of the changed surfaces over 0.1 eV lower in 11 of 46 repeated cases (by up to 1.33 eV). Those repeats were made without any deeper search. On halides, slabs with 1.5 to 2.1 times the atoms changed 12 cases' energies by 0.076 eV on average (2.1% of their mean size), and by at most 0.22. VASP, on the same structures and where it found the same total moments, changed 26 cases' energies by 0.035 eV on average (1.3% of their mean size), and by at most 0.18. A finer k-mesh changed 24 cases' energies by 0.007 eV on average (0.2% of their mean size), and by at most 0.08.", "With two or more ligands on the atom, one search alone can miss a far lower form. ", "Molecules and crystals passed our check of the changes between like cases, against measured or tabulated enthalpies, which include the vibrations that these energies lack. r²SCAN+rVV10's mean errors, with their shares of the enthalpies' mean size, were 0.17 eV (5%) for 19 sublimations of halides, 0.10 eV (9%) for 13 gaseous dimers and adducts, 0.31 eV (33%) for 9 gas reactions that each exchange two to four F for Cl (half of it from InF₃ alone) and 0.33 eV (35%) for 4 reactions that form gaseous acetylacetonates. In the first two groups its values mostly lie above the enthalpies. On r²SCAN+rVV10's structures the four shares were 4, 8, 50 and 52% in HSE06-D3(BJ); 11, 10, 39 and 46% in rev-vdW-DF2; 43, 42, 41 and 53% in RPBE; 4, 5, 35 and 24% in ωB97M-V.", "Energies are electronic ones, extrapolated to no smearing, with no zero-point, thermal or entropy terms and no spin–orbit coupling. They hold for this slab and coverage, and the slab's size wasn't varied for this case.", "These are differences between minima. No barrier was calculated, nor any decomposition of the ligands, and each gas is the one written molecule, though some would condense or form larger ones."], "doubts": ["Some of these results are doubtful; see the notes after them."], "values": [{"quantity": "energy to take up the last ligand from its acid", "definition": "[the surface with 1 I on its Sc atom and 1 F fewer] + HI → [the surface with 2 I on its Sc atom and 2 F fewer] + HF", "eV": {"r²SCAN+rVV10": 0.1, "HSE06-D3(BJ)": -0.15, "rev-vdW-DF2": 0.16, "RPBE": 0.28, "ωB97M-V": 0.1}, "agreement": "The 4 methods with dispersion disagree on the sign, and span 0.31 eV. RPBE, without dispersion, has the same sign as r²SCAN+rVV10."}, {"quantity": "energy for the atom to leave with its ligands", "definition": "[the surface with 2 I on its Sc atom and 2 F fewer] → [the surface without its Sc atom and 3 F] + ScFI₂", "eV": {"r²SCAN+rVV10": 4.86, "HSE06-D3(BJ)": 5.36, "rev-vdW-DF2": 4.42, "RPBE": 3.45, "ωB97M-V": 4.98}, "agreement": "The 4 methods with dispersion agree on the sign, and span 0.94 eV, or 19% of r²SCAN+rVV10's value. RPBE, without dispersion, has the same sign as r²SCAN+rVV10."}, {"quantity": "energy for the atom to leave as its plain halide", "definition": "[the starting surface] → [the surface without its Sc atom and 3 F] + ScF₃", "eV": {"r²SCAN+rVV10": 4.58, "HSE06-D3(BJ)": 5.08, "rev-vdW-DF2": 4.35, "RPBE": 4.2, "ωB97M-V": 4.59}, "agreement": "The 4 methods with dispersion agree on the sign, and span 0.73 eV, or 16% of r²SCAN+rVV10's value. RPBE, without dispersion, has the same sign as r²SCAN+rVV10."}, {"quantity": "energy of the whole removal from this site", "definition": "[the starting surface] + 2 HI → [the surface without its Sc atom and 3 F] + ScFI₂ + 2 HF", "eV": {"r²SCAN+rVV10": 4.94, "HSE06-D3(BJ)": 5.29, "rev-vdW-DF2": 4.87, "RPBE": 4.67, "ωB97M-V": 5.03}, "agreement": "The 4 methods with dispersion agree on the sign, and span 0.42 eV, or 9% of r²SCAN+rVV10's value. RPBE, without dispersion, has the same sign as r²SCAN+rVV10."}, {"quantity": "energy of the whole removal from the bulk crystal", "definition": "[one Sc atom's share of the bulk crystal] + 2 HI → ScFI₂ + 2 HF", "eV": {"r²SCAN+rVV10": 4.14, "HSE06-D3(BJ)": 3.91, "rev-vdW-DF2": 3.8, "RPBE": 2.95, "ωB97M-V": 4.22}, "agreement": "The 4 methods with dispersion agree on the sign, and span 0.42 eV, or 10% of r²SCAN+rVV10's value. RPBE, without dispersion, has the same sign as r²SCAN+rVV10."}, {"quantity": "energy to take up the last ligand from another reagent", "definition": "[the surface with 1 I on its Sc atom and 1 F fewer] + SiI₄ → [the surface with 2 I on its Sc atom and 2 F fewer] + SiFI₃", "eV": {"r²SCAN+rVV10": -0.47, "HSE06-D3(BJ)": -0.52, "rev-vdW-DF2": -0.34, "RPBE": -0.21, "ωB97M-V": -0.48}, "agreement": "The 4 methods with dispersion agree on the sign, and span 0.18 eV, or 38% of r²SCAN+rVV10's value. RPBE, without dispersion, has the same sign as r²SCAN+rVV10."}, {"quantity": "energy of the whole removal from this site by that reagent", "definition": "[the starting surface] + 2 SiI₄ → [the surface without its Sc atom and 3 F] + ScFI₂ + 2 SiFI₃", "eV": {"r²SCAN+rVV10": 3.8, "HSE06-D3(BJ)": 4.54, "rev-vdW-DF2": 3.87, "RPBE": 3.7, "ωB97M-V": 3.88}, "agreement": "The 4 methods with dispersion agree on the sign, and span 0.74 eV, or 19% of r²SCAN+rVV10's value. RPBE, without dispersion, has the same sign as r²SCAN+rVV10."}], "states": {"about": "All of these are r²SCAN+rVV10's, unless a key names another method. An atom's number is its place in the cell, and a bonded neighbour is any atom within about 1.3 times the sum of the covalent radii. A slab's gap and edges are those of the whole thin slab at its k-points, surface states and underside included, so they aren't the material's own. Where a molecule has no bound empty level, its LUMO is a state of its box. The dipole is the whole cell's, and is positive where its positive end is on top. Numbers differ from state to state. Positions are those of the reacting atom, its ligands and their bonded neighbours, or of the atoms around a vacancy, with the vacuum along +z.", "each": [{"state": "the starting surface", "formula": "Sc₃₀F₉₀", "bonded_neighbours_Å": {"Sc30": "F115 1.83, F93 2.07, F106 2.07, F110 2.07, F92 2.07, F90 2.15"}, "bonds_that_tie_it_to_the_surface_Å": {"Sc30": [2.07, 2.07, 2.07, 2.07, 2.15]}, "bader_charges_e": {"Sc30": 2.25}, "gap_eV": {"r²SCAN+rVV10": 5.96, "HSE06-D3(BJ)": 7.66}, "band_edges_from_the_vacuum_eV": {"r²SCAN+rVV10": {"highest_filled": -10.08, "lowest_empty": -4.12}, "HSE06-D3(BJ)": {"highest_filled": -11.18, "lowest_empty": -3.52}}, "dipole_e_Å": 0.01, "positions_Å": "Sc30 0.02 -0.01 16.37; F90 0.09 -0.13 14.22; F92 -1.93 0.63 16.08; F93 -0.62 -1.97 16.28; F106 1.97 -0.67 16.30; F110 0.68 1.93 16.11; F115 -0.08 0.12 18.19"}, {"state": "the surface with 1 I on its Sc atom and 1 F fewer", "formula": "Sc₃₀IF₈₉", "other_starts_relaxed_by_dft_lie_higher_by_eV": [0.01, 0.07, 0.22], "bonded_neighbours_Å": {"Sc30": "F92 2.01, F90 2.02, F114 2.03, F109 2.04, F93 2.04, I120 2.96"}, "bonds_that_tie_it_to_the_surface_Å": {"Sc30": [2.01, 2.02, 2.03, 2.04, 2.04]}, "ligands'_bonds_to_metal_atoms_Å": ["I: I120–Sc27 3.02, I120–Sc30 2.96"], "rise_from_its_starting_place_Å": -0.34, "bader_charges_e": {"Sc30": 2.22, "I120": -0.66}, "gap_eV": {"r²SCAN+rVV10": 3.62, "HSE06-D3(BJ)": 4.73}, "dipole_e_Å": 0.49}, {"state": "the surface with 2 I on its Sc atom and 2 F fewer", "formula": "Sc₃₀I₂F₈₈", "other_starts_relaxed_by_dft_lie_higher_by_eV": [0.36, 0.43], "bonded_neighbours_Å": {"Sc30": "F92 2.00, F90 2.02, F109 2.03, F93 2.04, I119 2.90, I120 2.90"}, "bonds_that_tie_it_to_the_surface_Å": {"Sc30": [2.0, 2.02, 2.03, 2.04]}, "ligands'_bonds_to_metal_atoms_Å": ["I: I119–Sc27 3.00, I119–Sc30 2.90", "I: I120–Sc23 2.99, I120–Sc30 2.90"], "rise_from_its_starting_place_Å": -0.26, "bader_charges_e": {"Sc30": 2.15, "I119": -0.64, "I120": -0.63, "sum over the ligands": -1.27}, "gap_eV": {"r²SCAN+rVV10": 3.64, "HSE06-D3(BJ)": 4.66}, "band_edges_from_the_vacuum_eV": {"r²SCAN+rVV10": {"highest_filled": -7.4, "lowest_empty": -3.76}, "HSE06-D3(BJ)": {"highest_filled": -7.86, "lowest_empty": -3.2}}, "dipole_e_Å": 0.37, "positions_Å": "Sc23 -3.73 1.26 15.92; Sc27 4.46 -1.51 15.82; Sc30 -0.26 0.11 16.12; F90 0.38 -0.16 14.22; F92 -1.93 0.64 15.14; F93 -0.83 -1.85 16.11; F109 0.52 1.98 16.08; I119 2.13 -0.73 17.53; I120 -2.06 0.67 18.33"}, {"state": "HI", "formula": "HI", "bonded_neighbours_Å": {"H1": "I2 1.61"}, "bader_charges_e": {"H1": -0.06, "I2": 0.06}}, {"state": "HF", "formula": "HF", "bonded_neighbours_Å": {"H1": "F2 0.92"}, "bader_charges_e": {"H1": 0.72, "F2": -0.72}}, {"state": "the surface without its Sc atom and 3 F", "formula": "Sc₂₉F₈₇", "other_starts_relaxed_by_dft_lie_higher_by_eV": [0.13, 0.51, 0.78], "bonded_neighbours_Å": {"F88": "Sc20 1.85", "F90": "Sc23 2.02, Sc24 2.17", "F111": "Sc27 1.95, Sc17 2.05", "Sc27": "F111 1.95, F102 2.03, F103 2.04, F97 2.08, F108 2.09, F96 2.12", "Sc21": "F63 1.96, F104 2.03, F92 2.07, F105 2.10, F107 2.10, F91 2.10", "Sc28": "F110 1.83, F106 2.11, F83 2.11, F103 2.11, F99 2.13, F104 2.16", "Sc24": "F72 1.96, F108 2.04, F98 2.06, F91 2.09, F97 2.09, F90 2.17", "Sc17": "F51 1.96, F81 2.00, F82 2.02, F80 2.03, F73 2.05, F111 2.05"}, "gap_eV": {"r²SCAN+rVV10": 5.52, "HSE06-D3(BJ)": 7.12}, "dipole_e_Å": 1.14, "positions_Å": "Sc17 3.83 -1.26 11.92; Sc21 11.31 -4.97 15.66; Sc24 7.96 -2.74 15.91; Sc27 4.99 -1.30 15.62; Sc28 2.59 -4.58 16.35; F88 0.06 -0.02 14.17; F90 8.70 -0.74 16.27; F111 3.99 -1.08 13.96"}, {"state": "ScFI₂", "formula": "ScI₂F", "bonded_neighbours_Å": {"Sc1": "F2 1.81, I4 2.66, I3 2.66"}, "bader_charges_e": {"Sc1": 1.93, "F2": -0.68, "I3": -0.63, "I4": -0.63}, "homo_lumo_gap_eV": {"r²SCAN+rVV10": 3.17, "HSE06-D3(BJ)": 3.95}, "positions_Å": "Sc1 8.23 8.39 8.43; F2 8.57 9.49 9.82; I3 6.38 6.50 8.72; I4 9.61 8.72 6.18"}, {"state": "ScF₃", "formula": "ScF₃", "bonded_neighbours_Å": {"Sc1": "F3 1.84, F4 1.84, F2 1.84"}, "bader_charges_e": {"Sc1": 2.16, "F4": -0.72}}, {"state": "SiI₄", "formula": "SiI₄", "bonded_neighbours_Å": {"Si1": "I5 2.44, I3 2.44, I2 2.44, I4 2.44"}, "bader_charges_e": {"Si1": 2.04, "I5": -0.51}}, {"state": "SiFI₃", "formula": "SiI₃F", "bonded_neighbours_Å": {"Si1": "F2 1.58, I5 2.42, I3 2.42, I4 2.42"}, "bader_charges_e": {"Si1": 2.5, "F2": -0.87, "I5": -0.54}}]}, "notes_on_the_results": {"doubts": ["In the surface without its Sc atom and 3 F, 3 atoms that lay over 6 Å from the site have moved by over 0.9 Å, so its energy includes a wider rearrangement, and may depend on the cell.", "Against the bulk crystal the vacancy costs 0.81 eV in r²SCAN+rVV10 but 1.38 in HSE06-D3(BJ), so its form may be peculiar to the former."]}, "run_times": ["r²SCAN+rVV10 relaxation in our DFT code, with the learned potential PET-MAD choosing the steps, 18 runs (116 to 120 atoms): 48 to 139 s each on 16 vCPUs (AMD EPYC, Intel Xeon).", "r²SCAN+rVV10 single point in our DFT code, with a search for lower electronic states, 18 runs (116 to 120 atoms): 88 to 270 s each on 16 vCPUs (AMD EPYC, Intel Xeon).", "search for low forms with the learned potential PET-MAD and D3(BJ), 7 runs (116 to 120 atoms): 1,628 to 8,216 s each on 16 vCPUs (AMD EPYC, Intel Xeon).", "search for low forms with the learned potential PET-MAD and D3(BJ) (120 atoms): 2,358 s on 32 vCPUs (AMD EPYC).", "rev-vdW-DF2 single point in our DFT code, with a search for lower electronic states, 5 runs (116 to 120 atoms): 51 to 74 s each on 16 vCPUs (AMD EPYC).", "RPBE single point in our DFT code, with a search for lower electronic states, 5 runs (116 to 120 atoms): 37 to 118 s each on 16 vCPUs (AMD EPYC, Intel Xeon).", "HSE06-D3(BJ) single point in our DFT code, with a search for lower electronic states, 2 runs (120 atoms): 19 to 24 s each on one H100.", "ωB97M-V single point in our DFT code, with a search for lower electronic states, 3 runs (116 to 120 atoms): 48 to 54 s each on one H200.", "HSE06-D3(BJ) single point in our DFT code, with a search for lower electronic states, 2 runs (116 to 120 atoms): 19 to 23 s each on one H200.", "ωB97M-V single point in our DFT code, with a search for lower electronic states (120 atoms): 52 s on one H100.", "search for a molecule's low forms with the learned potential OrbMol-v2, 6 runs (2 to 5 atoms): 9 to 16 s each on 8 vCPUs (AMD EPYC, Intel Xeon).", "r²SCAN+rVV10 relaxation of a molecule in our DFT code, with the learned potential OrbMol-v2 choosing the steps, 6 runs (2 to 5 atoms): 12 to 18 s each on 16 vCPUs (AMD EPYC).", "r²SCAN+rVV10 single point of a molecule in our DFT code, with a search for lower electronic states, 6 runs (2 to 5 atoms): 32 to 56 s each on 8 vCPUs (AMD EPYC).", "rev-vdW-DF2 single point of a molecule in our DFT code, with a search for lower electronic states, 6 runs (2 to 5 atoms): 18 to 31 s each on 8 vCPUs (AMD EPYC).", "RPBE single point of a molecule in our DFT code, with a search for lower electronic states, 6 runs (2 to 5 atoms): 9 to 13 s each on 8 vCPUs (AMD EPYC).", "HSE06-D3(BJ) single point of a molecule in our DFT code, with a search for lower electronic states, 3 runs (2 to 4 atoms): 19 to 24 s each on 8 vCPUs (AMD EPYC).", "ωB97M-V single point of a molecule in our DFT code, with a search for lower electronic states, 3 runs (2 to 4 atoms): 60 to 90 s each on 8 vCPUs (AMD EPYC).", "HSE06-D3(BJ) single point of a molecule in our DFT code, with a search for lower electronic states (4 atoms): 10 s on one H100.", "ωB97M-V single point of a molecule in our DFT code, with a search for lower electronic states, 3 runs (4 to 5 atoms): 18 to 21 s each on one H200.", "HSE06-D3(BJ) single point in our DFT code, with a search for lower electronic states (116 atoms): 559 s on 16 vCPUs (Intel Xeon).", "ωB97M-V single point in our DFT code, with a search for lower electronic states (116 atoms): 2,511 s on 16 vCPUs (Intel Xeon).", "HSE06-D3(BJ) single point of a molecule in our DFT code, with a search for lower electronic states, 2 runs (5 atoms): 11 to 17 s each on one H200.", "r²SCAN+rVV10 single point of the bulk crystal in our DFT code, with a search for lower electronic states (4 atoms): 5 s on 16 vCPUs (AMD EPYC).", "rev-vdW-DF2 single point of the bulk crystal in our DFT code, with a search for lower electronic states (4 atoms): 4 s on 16 vCPUs (AMD EPYC).", "RPBE single point of the bulk crystal in our DFT code, with a search for lower electronic states (4 atoms): 5 s on 16 vCPUs (AMD EPYC).", "HSE06-D3(BJ) single point of the bulk crystal in our DFT code, with a search for lower electronic states (4 atoms): 13 s on one H200.", "ωB97M-V single point of the bulk crystal in our DFT code, with a search for lower electronic states (4 atoms): 16 s on one H200."]}